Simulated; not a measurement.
{"title": "Diffusion of Ru through β-W, by vacancies", "series": ["Guests in β-W, on the host's site", "Ru in elemental metals, on the host's site"], "method": "Plane-wave PAW DFT in our DFT code, in a neutral periodic cell of the ideal crystal, of fixed size, at 0 K, with no zero-point energy or spin–orbit coupling. The learned potential PET-OMat-S 1.0 proposed starting structures, and gives none of the values. r²SCAN relaxed them with quicker settings: a 2×2×2 k-mesh, a smearing of 0.2 eV, coarser grids, larger cores for a host's late metals, and plane waves that fade out around 390 eV. r²SCAN's energies are single points at those structures, on a 5×5×5 mesh (interpolated from a coarser one) with that cutoff at 450 eV and a search for lower electronic and magnetic states, and are extrapolated from a smearing of 0.1 eV to none. PBEsol, RPBE and optB86b-vdW gave single points on the coarse mesh, with spin only where r²SCAN has moments and with those structures stretched to each one's own lattice, and take r²SCAN's correction for the mesh.", "search": "The potential found 15 forms and tried 51 paths between them. r²SCAN then made 27 relaxations, screened the saddles that could matter by single points, and made 12 climbing-image elastic bands, from bent starts. No saddle's vibrations were calculated. The search allows one vacancy, within 5.1 Å of the guest, and at most one host atom on a wrong site, so it leaves out clusters of vacancies. This is diffusion through the perfect lattice, while in a real film grain boundaries are often much faster.", "definitions": "The migration barrier is the highest saddle of the lowest path found on which the guest can travel without end, over the defect's lowest form. The pair has to travel as a whole, so the vacancy must also get round the guest, or leave it and come back. A binding energy is positive where the two attract. The activation energies are the highest saddle over the lone guest on its site, with and without the cost of making the vacancy, and hold at low temperature while few guests are paired. But where a vacancy costs less than the binding energy, most guests on these sites are paired in equilibrium, so the one with equilibrium vacancies counts from the pair, and equals the migration barrier. Clusters aren't allowed for. A guest that prefers another sort of site has to pay that difference too. A removed host atom joins the host. A relaxation volume is by how much the defect would swell a free crystal, and directions are on the conventional cell's three axes.", "known_errors": "Against measurements, the main method's activation energies were 7% off on average (0.23 eV, and at worst 32% too low, for Pt in Pt) for self-diffusion in 9 metals, and 6% off on average (0.22 eV, and at worst 17% too high, for Al in Zr) for 14 solutes in Ni, W, Ti and Zr. Differences between guests in one host were off by 0.28 eV, which is 74% of their mean size, and 10 of the 11 over 0.3 eV had the right sign. That misses our mark for the differences. The barrier wasn't checked apart from the other terms. In tests, a final mesh 1.6 times as dense moved 9 barriers by 0.01 eV on average (0.4% of their size, and 0.03 eV at most), and 21 vacancies' formation energies by 0.03 eV on average (1.4% of their size, and 0.13 eV at most). Cells of twice the size moved 14 barriers by 0.09 eV on average (3.0% of their size, and 0.39 eV at most), and 12 vacancies' formation energies by 0.07 eV on average (2.3% of their size, and 0.29 eV at most). VASP in our DFT code's place moved 7 barriers by 0.01 eV on average (0.3% of their size, and 0.02 eV at most), and 4 vacancies' formation energies by 0.01 eV on average (0.3% of their size, and 0.02 eV at most). The search can miss a lower path or form. Of 53 routes that a test searched again, twice as hard and with other potentials, 4 ended with a saddle or a resting form over 0.1 eV lower, and 2 with one that much higher, by up to 23% of the barrier. Binding energies are less sure in proportion. The denser mesh moved 7 of them by 0.03 eV on average (9% of their size, and 0.06 eV at most), and the larger cells moved 10 by 0.04 eV (10%, and 0.14 eV at most).", "host": {"name": "β-W", "structure": "A15 (the β phase)", "space_group": "Pm-3n (223)", "r²SCAN lattice constants, Å": [5.054, 5.054, 5.054], "r²SCAN bulk modulus, GPa": 314, "supercell": "128 sites, at least 14.29 Å from their images"}, "values": {"migration barrier, eV": {"r²SCAN": 3.24, "PBEsol": 3.04, "RPBE": 3.0, "optB86b-vdW": 2.96}, "vacancy's formation energy, eV": {"r²SCAN": 3.76, "PBEsol": 3.75, "RPBE": 3.47, "optB86b-vdW": 3.61}, "activation energy with equilibrium vacancies, eV": {"r²SCAN": 6.78, "PBEsol": 6.63, "RPBE": 6.28, "optB86b-vdW": 6.4}, "binding energy of the lowest pair, eV": {"r²SCAN": 0.22, "PBEsol": 0.16, "RPBE": 0.19, "optB86b-vdW": 0.17}, "activation energy at a fixed concentration of vacancies, eV": {"r²SCAN": 3.02, "PBEsol": 2.87, "RPBE": 2.81, "optB86b-vdW": 2.79}, "the path's highest hop that moves the guest": {"in which": "the guest moves 2.8 Å", "its top over the lowest pair, eV": {"r²SCAN": 3.2, "PBEsol": 3.04, "RPBE": 2.94, "optB86b-vdW": 2.94}}, "directions": "That barrier is for travel in all three dimensions.", "agreement": "r²SCAN, PBEsol, RPBE and optB86b-vdW put the migration barrier from 2.96 to 3.24 eV, a spread of 9% of r²SCAN's value."}, "rates": {"about": "Each is log₁₀ of a rate in s⁻¹, as ν exp(−E/kT) with that functional's energy. ν is 3.3 THz, the frequency in a sine-shaped well of the limiting hop's r²SCAN height, length and mass. That leaves out the entropy and the number of equivalent hops, which can add two or more decades, and an error of 0.1 eV is 0.75 decades at 400 °C.", "one pair's passages over the highest saddle": {"100 °C": {"r²SCAN": -31.2, "PBEsol": -28.5, "RPBE": -28.0, "optB86b-vdW": -27.5}, "400 °C": {"r²SCAN": -11.7, "PBEsol": -10.2, "RPBE": -10.0, "optB86b-vdW": -9.6}, "800 °C": {"r²SCAN": -2.7, "PBEsol": -1.7, "RPBE": -1.6, "optB86b-vdW": -1.4}}, "one guest atom's, with equilibrium vacancies": {"100 °C": {"r²SCAN": -79.1, "PBEsol": -77.0, "RPBE": -72.3, "optB86b-vdW": -73.9}, "400 °C": {"r²SCAN": -38.3, "PBEsol": -37.1, "RPBE": -34.5, "optB86b-vdW": -35.4}, "800 °C": {"r²SCAN": -19.3, "PBEsol": -18.6, "RPBE": -17.0, "optB86b-vdW": -17.5}}}, "the lowest form, in r²SCAN": {"form": "The guest is on a site of W, 0.02 Å from its centre. Empty site: W (2.8 Å from the guest).", "guest's nearest atoms' distances, Å": {"W": [2.73, 2.78, 2.78, 2.8, 2.8, 2.81, 2.82, 2.82, 2.82, 2.83, 2.83]}, "guest's Bader charge, e": -0.97, "guest's Bader volume, Å³": 18.1, "guest's moment, μB": 0.0, "relaxation volume, Å³": -9.2, "atoms around the guest (x y z from it, Å)": "W -1.11 0.00 2.50; W 2.47 -1.27 0.02; W 2.47 1.27 0.02; W -1.27 0.00 -2.50; W -0.02 -2.51 1.26; W -0.02 2.51 1.26; W -0.01 -2.52 -1.27; W -0.01 2.52 -1.27; W 1.26 0.00 -2.52; W -2.52 -1.27 0.00; W -2.53 1.27 0.00"}, "the highest saddle, in r²SCAN": {"on a hop in which": "an atom of W moves 2.6 Å", "that atom's nearest atoms' distances, Å": {"Ru": [2.42], "W": [2.67, 2.68, 2.7, 2.71, 3.13]}, "guest's nearest atoms' distances, Å": {"W": [2.42, 2.49, 2.66, 2.8, 2.81, 2.98, 2.99, 3.06, 3.07]}, "guest's Bader charge, e": -0.75, "guest's Bader volume, Å³": 17.3, "guest's moment, μB": 0.0, "relaxation volume, Å³": -7.9, "atoms around the guest (x y z from it, Å)": "W 1.97 -0.01 -1.40; W -2.48 0.00 -0.12; W 1.32 0.00 2.31; W -1.24 2.51 -0.13; W -1.24 -2.52 -0.13; W -1.25 1.26 2.40; W -1.25 -1.27 2.40; W 1.28 2.54 1.13; W 1.28 -2.55 1.13; W -1.16 1.26 -2.65; W -1.16 -1.27 -2.65; W 1.28 2.61 -1.41; W 1.28 -2.62 -1.41"}, "path": {"about": "Energies here are r²SCAN's with the quicker settings, over form A, which is the lowest with the final ones. These hops can be repeated without end, and each round advances the guest by 5.05 Å along [0 0 1] on average.", "forms": {"A": {"energy, eV": 0.0, "form": "The guest is on a site of W, 0.02 Å from its centre. Empty site: W (2.8 Å from the guest)."}, "B": {"energy, eV": 1.01, "form": "The guest is on a site of W, 0.02 Å from its centre. Empty site: W (2.8 Å from the guest)."}, "C": {"energy, eV": 0.4, "form": "The guest is on a site of W, 0.15 Å from its centre. Empty site: W (2.4 Å from the guest)."}, "D": {"energy, eV": 0.06, "form": "The guest is on a site of W, 0.01 Å from its centre. Empty site: W (4.6 Å from the guest)."}, "E": {"energy, eV": 0.7, "form": "The guest is on a site of W, 0.02 Å from its centre. Empty site: W (5.0 Å from the guest)."}}, "hops": [{"from": "A", "to": "B", "in which": "the guest moves 2.8 Å", "top, eV": 3.18}, {"from": "B", "to": "C", "in which": "an atom of W moves 2.6 Å", "top, eV": 3.22}, {"from": "C", "to": "B", "in which": "an atom of W moves 2.6 Å", "top, eV": 3.22}, {"from": "B", "to": "A", "in which": "the guest moves 2.8 Å", "top, eV": 3.18}, {"from": "A", "to": "D", "in which": "an atom of W moves 2.22 Å", "top, eV": 2.15}, {"from": "D", "to": "E", "in which": "an atom of W moves 2.68 Å", "top, eV": 2.97}, {"from": "E", "to": "D", "in which": "an atom of W moves 2.68 Å", "top, eV": 2.97}, {"from": "D", "to": "A", "in which": "an atom of W moves 2.22 Å", "top, eV": 2.15}]}, "run_times": ["r²SCAN relaxation of the perfect supercell, in our DFT code (128 atoms): 149 s on 16 vCPUs (AMD EPYC).", "r²SCAN single points at the full cutoff, on the fine mesh with a search for lower electronic states, and on the coarse mesh, in our DFT code, 8 runs (127 to 128 atoms): 1,072 to 2,100 s each on 16 vCPUs (AMD EPYC, Intel Xeon).", "single points in PBEsol, RPBE, optB86b-vdW, in our DFT code, 4 runs (127 to 128 atoms): 197 to 1,621 s each on 8 vCPUs (AMD EPYC).", "relaxations of a reference crystal or molecule in each functional, in our DFT code, 6 runs (1 to 8 atoms): 5 to 18 s each on 8 vCPUs (AMD EPYC).", "a search for forms and paths with the learned potential PET-OMat-S 1.0, which only proposes structures (127 atoms): 306 s on 8 vCPUs (Intel Xeon).", "a stretch of the search for the lowest path, which is many r²SCAN relaxations and elastic bands, in our DFT code, 7 runs (127 atoms): 6 to 4,128 s each on 16 vCPUs (AMD EPYC).", "r²SCAN single points at the full cutoff, on the fine mesh with a search for lower electronic states, and on the coarse mesh, in our DFT code (127 atoms): 696 s on 32 vCPUs (AMD EPYC).", "a search for single sites' forms with the learned potential PET-OMat-S 1.0, which only proposes structures, 2 runs (127 to 128 atoms): 142 to 519 s each on 4 vCPUs (AMD EPYC).", "r²SCAN relaxations of one site, in our DFT code, 2 runs (127 to 128 atoms): 580 to 966 s each on 8 vCPUs (AMD EPYC, Intel Xeon)."]}